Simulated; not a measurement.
{"material": "amorphous Ge₁₉Te₄₇S₃₄", "nominal_atomic_percent": {"Ge": 19.0, "S": 34.0, "Te": 47.0}, "how_its_cells_were_made": "A learned potential (a NEP) cooled 6 melts of about 100 atoms (starting temperature 1200 K) at 0.7 K/ps, under 0.3 GPa, and another, PET-MAD, annealed them. VASP, in r²SCAN+rVV10 without spin, then relaxed each glass's atoms and volume at 0 K. The melts were cooled under a load, which was chosen to bring six trial glasses near their measured densities. So fast a quench leaves more disorder than a real glass has, and the composition may really crystallise or unmix.", "cell": "Number 3 of 6. One cell's values scatter about the glass's.", "atoms_in_the_cell": {"Ge": 19, "S": 34, "Te": 47}, "structure": {"method": "A learned potential's quench, last relaxed in r²SCAN+rVV10 by our DFT code.", "cubic_cell_side_angstrom": 14.762, "positions_angstrom": {"Ge": [[5.81, 9.94, 14.28], [14.12, 9.33, 9.42], [12.99, 11.33, 6.96], [14.59, 2.13, 10.32], [12.83, 9.8, 3.72], [2.57, 8.78, 14.28], [14.49, 10.36, 0.89], [12.91, 4.24, 12.65], [5.73, 12.24, 12.45], [8.76, 1.06, 9.61], [13.96, 14.67, 7.65], [6.31, 13.44, 9.43], [0.4, 8.69, 6.27], [13.97, 1.86, 13.83], [8.87, 13.2, 11.79], [10.66, 4.12, 4.88], [9.68, 2.59, 7.23], [1.04, 8.01, 11.85], [2.62, 8.42, 8.97]], "S": [[13.68, 8.48, 11.41], [8.16, 12.27, 9.86], [12.67, 10.97, 9.14], [4.55, 12.73, 10.62], [11.81, 6.08, 12.87], [1.76, 2.3, 9.25], [0.36, 0.92, 12.14], [7.28, 9.93, 1.14], [2.26, 9.84, 12.34], [14.48, 4.02, 14.23], [1.21, 7.03, 13.85], [6.82, 10.28, 12.3], [13.87, 4.23, 10.62], [13.99, 11.52, 2.73], [9.41, 0.39, 7.57], [12.27, 13.4, 6.85], [2.55, 8.17, 6.74], [6.56, 0.84, 9.96], [13.8, 7.83, 7.81], [0.29, 10.96, 6.19], [9.05, 3.24, 9.28], [11.89, 2.29, 13.1], [1.41, 10.25, 9.39], [4.67, 8.04, 14.43], [7.09, 13.91, 12.99], [11.67, 3.53, 6.8], [8.67, 3.21, 5.36], [1.92, 9.89, 1.31], [11.58, 10.31, 5.58], [0.73, 13.57, 8.87], [4.47, 11.77, 14.21], [10.02, 0.26, 11.27], [12.92, 1.29, 9.04], [1.77, 6.72, 10.18]], "Te": [[14.23, 11.85, 13.51], [2.35, 5.72, 4.59], [3.33, 4.17, 13.18], [3.9, 0.83, 0.78], [10.05, 6.55, 7.41], [10.94, 9.43, 1.96], [5.08, 8.61, 9.76], [14.3, 0.47, 1.22], [3.88, 0.42, 4.19], [0.31, 0.48, 5.31], [3.95, 4.99, 0.94], [7.27, 5.22, 1.55], [7.04, 7.27, 4.13], [4.2, 4.59, 8.43], [3.14, 12.35, 4.21], [11.98, 13.12, 14.37], [1.81, 4.15, 6.95], [5.56, 10.78, 2.76], [6.09, 6.95, 7.8], [3.56, 12.1, 6.97], [1.79, 13.89, 0.36], [10.88, 6.37, 10.5], [10.36, 6.62, 4.21], [11.31, 0.04, 3.93], [13.04, 8.17, 0.65], [8.28, 3.55, 12.58], [1.83, 3.83, 2.59], [8.61, 7.5, 11.43], [10.07, 5.41, 1.58], [6.6, 5.54, 11.75], [5.06, 3.21, 4.57], [9.69, 1.22, 1.94], [14.39, 2.99, 4.66], [8.44, 8.73, 7.75], [10.12, 11.43, 13.18], [9.7, 12.47, 3.83], [4.35, 1.61, 12.93], [7.21, 2.75, 0.23], [7.84, 9.7, 5.18], [6.61, 0.95, 3.5], [12.04, 3.22, 2.82], [2.7, 14.74, 8.13], [4.46, 8.35, 3.59], [8.07, 13.58, 1.88], [5.61, 2.56, 7.19], [14.53, 7.71, 3.98], [6.17, 13.01, 6.89]]}}, "density": {"method": "The volume that VASP's r²SCAN+rVV10 gave after the learned potential's quench.", "known_error": "It was about 4% under the measured density in 32 chalcogenide glasses and films.", "g_per_cm3": 4.37}, "thermal_conductivity": {"method": "Calculated by the harmonic theory of Allen and Feldman, in r²SCAN+rVV10 without spin, by our plane-wave PAW DFT code. That relaxed the cell's atoms again at its volume, to 0.003 eV/Å, and found its force constants by perturbation theory, at 300 eV and Γ. They were interpolated to 4×4×4 wavevectors. The long-ranged forces of the Born charges are left out in this cell, and the levels there are smeared by 0.05 eV. A mode's diffusivity sums its couplings to the others by the heat flux, and we gave that sum's delta function a Gaussian's standard deviation of 0.41 meV, which is four spacings of the lower half of the modes. The modes have Bose–Einstein statistics, and the structure is frozen at every temperature. Anharmonicity, the long free paths of sound waves, any electrons' heat and a film's interfaces are left out.", "known_error": "It usually reads low, and it failed its check on changes. For about 35 chalcogenide glasses and films at room temperature, it gave a median of about 0.75 of the measured value, and 0.6 to 1.15 for eight in ten. Most bulk selenides read about 0.7, as did Ge₂Sb₂Te₅, the best-measured film, while one laboratory's films and two Te-rich glasses mostly read high. It followed the changes among bulk Ge–Ga–Se glasses, but among like tellurides it did worse than assuming none. Other temperatures are unchecked, and many such glasses soften or crystallise below 600 K.", "cautions": ["Some of these results are doubtful; see the notes after them."], "at_300_k_w_per_m_k": 0.13, "along_x_y_and_z_at_300_k_w_per_m_k": [0.126, 0.118, 0.146], "by_temperature_w_per_m_k": {"100 K": 0.119, "150 K": 0.125, "200 K": 0.128, "250 K": 0.129, "300 K": 0.13, "400 K": 0.131, "500 K": 0.131, "600 K": 0.131}, "notes_on_the_results": {"cautions": ["In this cell, some interpolated modes away from Γ are imaginary, and are left out.", "Its response to a field was very uneven, or off by over 10% by the program's estimate, so it was run again without the field."]}}, "run_times": ["r²SCAN+rVV10 relaxation, perturbation theory with a field and Allen–Feldman sums in our DFT code (100 atoms): 977 s on 16 vCPUs (AMD EPYC).", "r²SCAN+rVV10 relaxation, perturbation theory and Allen–Feldman sums in our DFT code (100 atoms): 810 s on 16 vCPUs (AMD EPYC)."]}